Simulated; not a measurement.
{"formula": "Ni3P", "space_group": "I-4", "property": "the elastic constants, and the bulk, shear and Young's moduli", "method": {"name": "small strains, starting from the crystal as relaxed in optB86b-vdW", "program": "VASP 6.6.1", "run_in": "optB86b-vdW", "as_run": ["VASP strained the relaxed crystal, in optB86b-vdW."], "in_general": "The cell is strained slightly along each independent direction, its atoms are relaxed, and the elastic constants are read from the stresses, in the ground state's own method and magnetic order. The moduli are Hill's means for a dense polycrystal at 0 K. They say how a perfect crystal gives at first, and nothing of when it yields or breaks. Our DFT code, VASP or ABINIT gives the forces and stresses, and our own scripts fit the constants to them. Outside our DFT code they also relax the atoms, and they correct VASP's stress for its cutoff."}, "notes": ["VASP strained the relaxed crystal, in optB86b-vdW."], "structure": {"cell": {"a": 8.914, "c": 4.351}, "sites": [["Ni", "8g", 0.0327, 0.1346, 0.2264], ["Ni", "8g", 0.0767, 0.6118, 0.0095], ["Ni", "8g", 0.1685, 0.7205, 0.4948], ["P", "8g", 0.0481, 0.2148, 0.7304]], "relaxed_in": "optB86b-vdW", "starting_structure": "a measured one from the Crystallography Open Database"}, "values": {"bulk_modulus_in_GPa": null, "shear_modulus_in_GPa": null, "Young's_modulus_in_GPa": null}, "notes_on_the_results": {"notes": ["Stiffness: no result. A strained cell's calculation didn't finish."]}, "run_times": {"this_calculation": ["The learned potential PET-OMat, finite-difference Hessian to precondition DFT's relaxation, 4 runs (16 atoms): 10 to 11 s each on 4 vCPUs (Intel Xeon), summing to 42 s.", "VASP, optB86b-vdW relaxation in a fixed cell for the elastic constants, 3 runs (16 atoms, 13×13×13 k-mesh): from 3.2 h (3 steps) to 7.5 h (4 steps) on 32 vCPUs, summing to 14 h.", "VASP, optB86b-vdW relaxation in a fixed cell for the elastic constants, unfinished (16 atoms, 13×13×13 k-mesh): 10 h on 32 vCPUs (Intel Xeon).", "Together these used 778 vCPU-hours."]}}